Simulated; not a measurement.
{"formula": "Cu5ZnGe", "space_group": "Cmmm", "property": "orbital make-up of the electronic states", "method": {"name": "r²SCAN, with Löwdin's projections of the states", "program": "our DFT code", "known_error": "In our tests on 61 crystals, our DFT code and VASP agreed within 0.05 eV on a centre and 1 point on a share nine times in ten, but another choice of orbitals often changes a share by 10 to 60% of itself, and typically moves a centre by 0.1 eV, or by 0.3 for an early metal's d and 0.7 for a metal's p."}, "notes": ["Our DFT code projects the states on free atoms' orbitals, made orthogonal by Löwdin's method, and our own script averages over energy, so counts and shares are approximate.", "A shell's centre is the mean energy of the middle 80% of its filled states, over all its element's atoms, and its marks are the means around their 10% and 90% points. Its count includes its share of the bonds, so a formally empty shell has one too.", "In our tests against measurement (in arXiv:1505.05245 and arXiv:2007.11150), r²SCAN put the d states of Zn and Cd 1.6 to 3.2 eV too high.", "Energies are from the Fermi level, and states are counted down to −12 eV, or −17 for Zn 3d, Ge 4s and Ge 4p. A shell may have gaps between its marks, so its centre is a mean and needn't be a level. Weight in a distant band can pull a mark far out, and the centre too.", "Densities of states are of both spins, and are converged to about 5%, except beside narrow peaks and in dips. Those at the Fermi level are averaged over about 0.1 eV, so beside a steep edge they take in its tail."], "caution": "Some of these results are doubtful; see the notes after them.", "values": {"filled_shells": {"Cu 3d": {"electrons_per_atom": 9.8, "centre_eV": -3.3, "lower_mark_eV": -4.7, "upper_mark_eV": -2.2}, "Zn 3d": {"electrons_per_atom": 10.0, "centre_eV": -7.64, "lower_mark_eV": -7.8, "upper_mark_eV": -7.0}, "Ge 4s": {"electrons_per_atom": 1.6, "centre_eV": -9.04, "lower_mark_eV": -11.1, "upper_mark_eV": -2.1}, "Ge 4p": {"electrons_per_atom": 3.5, "centre_eV": -3.9, "lower_mark_eV": -7.1, "upper_mark_eV": -0.6}}, "states_at_the_fermi_level_per_eV_per_atom": 0.27, "mean_states_per_eV_per_atom_in_ranges_from_the_fermi_level": {"−1.5 to 0 eV": 0.34, "−0.3 to 0 eV": 0.27, "0 to 0.3 eV": 0.27, "0 to 1.5 eV": 0.24}, "shares_at_the_fermi_level_percent": {"Ge 4p": 30, "Cu 3d": 26, "Ge 4s": 2, "the rest": 42}, "states_at_the_fermi_level_per_eV_per_atom_of_its_element": {"Cu 3d": 0.097, "Zn 3d": 0.006, "Ge 4s": 0.041, "Ge 4p": 0.57}}, "structure": {"cell": {"a": 4.927, "b": 7.466, "c": 5.031}, "sites": [["Cu", "2a", 0, 0, 0], ["Cu", "8m", 0.25, 0.25, 0.2546], ["Zn", "2d", 0, 0, 0.5], ["Ge", "2b", 0.5, 0, 0]], "relaxed_in": "r²SCAN", "starting_structure": "a calculated one from the Alexandria database"}, "ground_state": {"method": "r²SCAN", "program": "our DFT code", "energy_above_hull_meV_per_atom": 98, "magnetic_order": "none"}, "notes_on_the_results": {"notes": ["Within 1.5 eV of the Fermi level the density of states, per eV and atom and averaged over about 0.1 eV, is highest (0.39) at −0.95 eV. Within 1.5 eV of the Fermi level it is lowest (0.19) at +0.95 eV.", "The rest of the states lies in shells that aren't named, such as most elements' outer s, or in no orbital, as between the atoms. At the Fermi level it is so large that the named shells are a poor description. Most metals' empty p shells aren't projected on, so their neighbours' counts and shares take in part of that weight."]}, "run_times": {"this_property": ["Our DFT code, r²SCAN single point with density of states (7 atoms, 567 k-points, 3,328-point k-mesh for the density of states): 27 s on 16 vCPUs (Intel Xeon)."]}}